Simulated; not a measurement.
{"formula": "Ca2Cd2As3", "space_group": "C2/m", "property": "relaxed structure and formation energy", "method": {"name": "r²SCAN", "program": "dft", "known_error": "On compounds other than oxides and halides in our tests, it missed measured formation enthalpies by 0.06 eV per atom and volumes by 1.6% on average. Its competing phases and elements may have used any of our builds. Put on one zero, their energies agreed within 0.13 meV per atom in nine of ten, but about one magnetic run in fifty ended in another state."}, "notes": ["A learned potential took the relaxation's first steps, and DFT finished it. No distortion of lower symmetry was looked for, except any that an order of spins or orbitals brings, so the crystal may be unstable against one.", "The hull is built from a list of measured and predicted phases of these elements, in the same method. Most of those were relaxed by a learned potential and then loosely by DFT, which in a few left the potential's cell as it was.", "A label such as Ca1 counts that element's sites, in the structure's order.", "The formation energy is relative to fcc Ca, hcp Cd and black As (not its usual form).", "Our list of phases has no other structure of this formula, so none was compared."], "caution": "Some of these results are doubtful; see the notes after them.", "structure": {"cell": {"a": 15.975, "b": 4.372, "c": 11.996, "beta": 125.96}, "sites": [["Ca", "4i", 0.112, 0, 0.4593], ["Ca", "4i", 0.2324, 0, 0.8272], ["Cd", "4i", 0.0885, 0, 0.1587], ["Cd", "4i", 0.4501, 0, 0.1869], ["As", "4i", 0.1337, 0, 0.9766], ["As", "4i", 0.3396, 0, 0.6792], ["As", "4i", 0.4144, 0, 0.384]], "relaxed_in": "r²SCAN", "before_relaxation": {"source": "a calculated one, made by putting other elements into a structure from the Materials Project or the Crystallography Open Database and relaxing it with the learned potential PET-OMat", "space_group": "C2/m", "cell": {"a": 16.058, "b": 4.414, "c": 12.084, "beta": 126.15}, "sites": [["Ca", "4i", 0.1098, 0, 0.4565], ["Ca", "4i", 0.2327, 0, 0.8264], ["Cd", "4i", 0.0887, 0, 0.1586], ["Cd", "4i", 0.4489, 0, 0.1872], ["As", "4i", 0.1364, 0, 0.9782], ["As", "4i", 0.3387, 0, 0.6775], ["As", "4i", 0.4126, 0, 0.3848]]}}, "values": {"formation_energy_eV_per_atom": -0.878, "energy_above_hull_meV_per_atom": 23, "cohesive_energy_eV_per_atom": 3.01, "band_gap_eV": 0.64, "gap_is_direct": false, "least_direct_gap_eV": 0.72, "density_g_per_cm3": 5.19, "volume_Å3_per_atom": 24.22, "magnetic_order": "none", "dimensions_of_bonding": 3, "is_polar": false, "nearest_neighbours_Å": {"As–As": 2.51, "Cd–As": 2.67, "Ca–As": 2.99}, "neighbours": {"Ca1": "7 As (5 at 2.99 to 3.11 and 2 at 3.49 Å) and 3 Cd (1 at 3.40 and 2 at 3.50 Å)", "Ca2": "6 As (3 at 3.00, 1 at 3.11 and 2 at 3.12 Å) [CaAs₆ octahedron, angles 85 to 94°]", "Cd1": "4 As (1 at 2.67, 2 at 2.69 and 1 at 2.91 Å), 3 Cd (1 at 3.14 and 2 at 3.26 Å) and 1 Ca at 3.40 Å [CdAs₄ tetrahedron, angles 105 to 113°]", "Cd2": "4 As (2 at 2.71 and 2 at 2.74 Å), 2 Cd at 3.26 Å and 5 Ca (2 at 3.50, 2 at 3.57 and 1 at 3.62 Å) [CdAs₄ tetrahedron]", "As1": "4 Cd (1 at 2.67, 2 at 2.71 and 1 at 2.91 Å) and 3 Ca at 3.00 Å", "As2": "3 Cd (2 at 2.69 and 1 at 2.74 Å) and 4 Ca (1 at 2.99 and 3 at 3.11 Å)", "As3": "1 As at 2.51 Å, 1 Cd at 2.74 Å (As–As–Cd 108°) and 6 Ca (2 at 3.07, 2 at 3.12 and 2 at 3.49 Å)"}, "shortest_distances_of_other_pairs_Å": {"Ca–Ca": 3.63}, "lowest_mixture_of_other_formulas": [{"formula": "CaCd2As2", "space_group": "P-3m1", "share_of_atoms": 0.714, "formation_energy_eV_per_atom": -0.746, "structure_is_from": "the Materials Project"}, {"formula": "CaAs", "space_group": "P-62m", "share_of_atoms": 0.286, "formation_energy_eV_per_atom": -1.288, "structure_is_from": "the Materials Project"}], "energy_above_that_mixture_meV_per_atom": 23}, "notes_on_the_results": {"notes": ["With a gap as narrow as this crystal's, r²SCAN can put the wrong valley lowest, as it does in Ge.", "Through its 7 As, Ca1 shares faces with 4 Ca, edges with 5 Ca and 3 Cd, and corners with 6 Ca and 7 Cd. Through its 6 As, Ca2 shares a face with 1 Ca, edges with 5 Ca and 5 Cd, and corners with 6 Ca (Ca–As–Ca 134 to 142°) and 7 Cd. Through its 4 As, Cd1 shares edges with 3 Ca and 3 Cd, and corners with 8 Ca and 4 Cd (Cd–As–Cd 109 to 110°). Through its 4 As, Cd2 shares edges with 5 Ca and 2 Cd, and corners with 6 Ca and 4 Cd (Cd–As–Cd 108 to 110°).", "The relaxed crystal is itself among the listed phases, one built by analogy with a form of Ba₂Cd₂As₃.", "No moments survive from a start with parallel spins.", "The band gap is indirect, from a point near k = (0.6, 0, 0.04) to a point near k = (0.22, 0.01, 0.2). At their nearest, the two edges' k-points lie 0.15 Å⁻¹ apart. The least direct gap lies at a point near k = (0.31, 0.01, 0.16). Here k is in the reciprocal axes of the conventional cell.", "At its size, the gap in r²SCAN is typically 20 to 40% too narrow, by our tests, and can be under half the real one."]}, "run_times": {"relaxation_and_ground_state": ["The learned potential PET-MAD, first guess at the structure, which DFT may not use (14 atoms): 15 s on 4 vCPUs (AMD EPYC).", "r²SCAN single point (14 atoms, 36 k-points, spin-polarised): 42 s on 4 vCPUs (Intel Xeon).", "r²SCAN single point, 2 runs (14 atoms): 12 s (120 k-points) and 21 s (160 k-points) on 16 vCPUs (Intel Xeon).", "r²SCAN relaxation (14 atoms, 81 k-points, 5 steps): 13 s on 16 vCPUs (Intel Xeon).", "r²SCAN single point with band energies, 3 runs (14 atoms, 81 k-points): from 17 s (bands at 66 k-points) to 26 s (bands at 133 k-points) on 16 vCPUs (Intel Xeon), summing to 65 s.", "Together these used 33 vCPU-minutes."]}}